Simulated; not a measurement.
{"formula": "Rb3CuHg2F9", "space_group": "C2/m", "property": "electric field gradients and quadrupole couplings", "method": {"name": "r²SCAN+U (U = 3 eV on Cu)", "program": "dft", "known_error": "These runs use the DFT code's usual PAW data, as the ground state did."}, "notes": ["The gradients are for atoms at rest. Vzz is the tensor's principal value of largest size. A coupling is the size of eQVzz/h, for the isotope's tabulated quadrupole moment Q (Stone, IAEA, INDC(NDS)-0833, 2021). A site's number counts its element's sites in the structure's order.", "Spin–orbit coupling is left out, which can move the gradients at and beside Hg. In our tests it moved some heavy elements' by next to nothing, and Bi's in Bi₂Se₃ by over half.", "We haven't compared a gradient at Hg with measurement, so the known error doesn't cover it.", "The gradients are those of the magnetic state, whose order, uneven filling of the orbitals or slight distortion can give a site a gradient or an asymmetry that the structure's symmetry forbids. Where it makes a site's atoms differ, the largest is given. An NQR line leaves out the hyperfine field of that order, which would split it.", "The remaining notes are on the crystal's structure and ground state.", "In our tests on five chlorides and bromides, the gap in r²SCAN with a U was up to 1.5 eV too narrow. We have tested no fluoride, whose gap may be several eV too narrow.", "r²SCAN+U can choose the wrong magnetic order, or give one to a crystal that really has none.", "With a U, an order of the d orbitals can distort a crystal far more than it really does."], "caution": "Some of these results are doubtful; see the notes after them.", "values": {"sites": {"Rb1": {"Vzz_1e21_V_per_m2": -2.2, "asymmetry": 0.88, "isotope": "87Rb", "quadrupole_coupling_size_MHz": 7.1, "highest_NQR_line_MHz": 3.97}, "Rb2": {"Vzz_1e21_V_per_m2": -1.64, "asymmetry": 0.81, "isotope": "87Rb", "quadrupole_coupling_size_MHz": 5.3, "highest_NQR_line_MHz": 2.92}, "Cu": {"Vzz_1e21_V_per_m2": -24.7, "asymmetry": 0.01, "isotope": "63Cu", "quadrupole_coupling_size_MHz": 131, "highest_NQR_line_MHz": 65.6}, "Hg": {"Vzz_1e21_V_per_m2": -9.83, "asymmetry": 0.3, "Vzz_axis": "towards a neighbouring F", "isotope": "201Hg", "quadrupole_coupling_size_MHz": 91.9, "highest_NQR_line_MHz": 46.6}, "F1": {"Vzz_1e21_V_per_m2": 12.7, "asymmetry": 0.01}, "F2": {"Vzz_1e21_V_per_m2": 10.8, "asymmetry": 0.02}, "F3": {"Vzz_1e21_V_per_m2": 10.9, "asymmetry": 0.02}, "F4": {"Vzz_1e21_V_per_m2": 11.9, "asymmetry": 0.06}}}, "structure": {"cell": {"a": 10.865, "b": 6.121, "c": 7.599, "beta": 90.76}, "sites": [["Rb", "2a", 0, 0, 0], ["Rb", "4i", 0.3301, 0, 0.6753], ["Cu", "2c", 0, 0, 0.5], ["Hg", "4i", 0.3391, 0, 0.1857], ["F", "2b", 0, 0.5, 0], ["F", "4e", 0.25, 0.25, 0], ["F", "4i", 0.1825, 0, 0.3655], ["F", "8j", 0.0579, 0.2231, 0.6608]], "relaxed_in": "r²SCAN+U (U = 3 eV on Cu)", "starting_structure": "a calculated one from the Alexandria database"}, "ground_state": {"method": "r²SCAN+U", "program": "dft", "energy_above_hull_meV_per_atom": 7, "magnetic_order": "antiferromagnetic"}, "notes_on_the_results": {"notes": ["Where the asymmetry is near 1, Vzz's sign and axis say little.", "The remaining notes are on the crystal's structure and ground state.", "The crystal's relaxation began in space group P-3m1 with 15 atoms in the primitive cell, and didn't keep that symmetry.", "The electrons with a U may settle in several states, and this is the lowest that a search found in this cell."]}, "run_times": {"this_property": ["r²SCAN+U single point with electric field gradients (30 atoms, 72 k-points, spin-polarised): 73 s on 16 vCPUs (Intel Xeon)."]}}